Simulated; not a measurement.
{"formula": "Sr2FeTaO6", "space_group": "P2_1/c", "property": "barrier to an ion's migration", "of": {"ion": "O", "charge": -2, "mechanism": "vacancy", "path": "the easiest that leads in all three directions"}, "method": {"name": "r²SCAN+U (U = 2.5 eV on Fe) in a supercell, on paths from nudged elastic bands in the learned potential PET-OMat", "program": "The DFT code, with UPET 0.3.1 and ASE 3.30 for the paths", "known_error": "For doubly charged ions in magnets we have compared only two barriers with measurements, and r²SCAN+U was within the measured range for Co in CoO, and 0.4 eV above it for Ni in NiO, where half of that came from a saddle that ended in a higher electronic state."}, "notes": ["The barrier is the least energy, above the lowest form of one isolated vacancy, at which the hops that were found join into one network in three directions. The energy to make the vacancy, its binding to other defects, and zero-point motion are left out.", "The supercell has 80 atoms and repeats every 11.2 Å, with the crystal's lattice held. The vacancy is made by removing O²⁻, against a uniform background charge, so no polaron goes with it.", "The potential's own figures and the size corrections come from structures that the learned potential PET-OMat relaxed and DFT didn't. The potential was trained on PBE, and has no notion of charge.", "Each energy has its own size correction, for the strain between the defect and its periodic copies, which the potential finds in a cell of 320 atoms. By a sum over point charges, the charge's interaction with its copies makes the barrier too high by about 0.5 eV divided by the static permittivity, which wasn't calculated.", "An element's sites are numbered in the order in which the structure lists them.", "The search follows a limited number of forms and hops, and can miss a lower path.", "Fixed settings of the search for hops, unless a run says otherwise: BFGS relaxes the defect's forms to 0.015 eV/Å or for 150 steps, whichever comes first. Each hop is first relaxed halfway along, in up to 5 of the roomiest ways past the atoms in between. Only hops that may bear on a barrier, and a few more, get a band, by one of those ways. Another way gets one only if its middle lies below that band's top, so a lower way can be missed. A band starts with 5 to 9 images between its ends, and has springs of 1 eV/Å² and the improved tangent. FIRE moves it to 0.3 eV/Å or for 25 steps, and then, with its top image climbing and looser limits for the others, to 0.04 eV/Å or for 80 steps. A band that passes a resting place is split there. A top image that hasn't settled is then moved on its own, by BFGS. A hop is given up if its ends relax to other places, if over 0.12 eV/Å is left on its top image, or if an atom jumps over 2.2 Å between images. In a larger cell BFGS relaxes each form and saddle to 0.01 eV/Å or for 110 steps, with a saddle kept from moving along its unstable mode, or along its band if none is found. It counts as lost there if its fastest atom's distance to one of its 4 nearest neighbours changes by over 0.3 Å. Any band still running 120 minutes into the search is stopped, and so is any relaxation at 180 minutes.", "Fixed settings of the denser bands in PET-OMat: up to 12 hops that still have no saddle, and may decide the easiest path or the barrier that was asked for, get such bands from two starts, and keep the lower. Those have 7 to 35 images between their ends, whatever number the run has set, and springs of 5 eV/Å². FIRE moves them whole for up to 250 steps, and only then do their top images climb, by BFGS. They are given up 220 minutes into the search, and in this potential the search's other two limits on time are 180 minutes longer than usual.", "Fixed settings of DFT's correction of a hop: it takes up to 10 quasi-Newton steps, which start from the potential's force constants and move no atom over 0.2 Å. They end once the next is predicted to change the energy by under 0.02 eV, or 0.06 after the last that is allowed, and that change is added. A saddle whose first forces reach 0.15 eV/Å (rms) is also tested by a step off it, if any step is left.", "The values leave out spin–orbit coupling.", "The remaining notes are on the crystal's structure and ground state.", "In our tests on oxides, the gap in r²SCAN with a U missed measured ones by 0.5 eV on average, and was about as often too wide as too narrow.", "r²SCAN+U can choose the wrong magnetic order, or give one to a crystal that really has none."], "caution": "Some of these results are doubtful; see the notes after them.", "values": {"barrier_in_all_three_directions_eV": 0.86, "hops_calculated_in_DFT": [{"between": "O3 and O1", "length_Å": 2.86, "saddle_above_the_lowest_form_eV": 0.86}, {"between": "O3 and O1", "length_Å": 2.86, "saddle_above_the_lowest_form_eV": 0.86}, {"between": "O3 and O2", "length_Å": 2.86, "saddle_above_the_lowest_form_eV": 0.87}, {"between": "O3 and O2", "length_Å": 2.85, "saddle_above_the_lowest_form_eV": 0.87}], "energy_above_the_lowest_form_eV": {"O3": 0.0, "O1": 0.0, "O2": 0.02}, "neighbours_of_the_moving_ion": {"at_the_limiting_saddle": "1 Fe at 1.82 Å and 2 Sr at 2.39 Å", "nearest_other_atom_there": "O at 2.80 Å", "nearest_Fe_there_had_they_not_moved": "1.70 Å", "nearest_Fe_when_it_is_on_its_lattice_site": "1 at 2.02 Å"}, "size_correction_in_the_barrier_eV": -0.07, "by_the_learned_potential_alone": {"barrier_in_all_three_directions_eV": 0.99, "energies_along_the_limiting_hop_without_size_correction_eV": [0.0, 0.14, 0.62, 1.06, 0.68, 0.16, 0.03], "limiting_hop_bows_by_Å": 0.3}}, "structure": {"cell": {"a": 5.634, "b": 5.613, "c": 9.724, "beta": 125.41}, "sites": [["Sr", "4e", 0.2473, 0.0087, 0.7497], ["Fe", "2a", 0, 0, 0], ["Ta", "2d", 0.5, 0, 0.5], ["O", "4e", 0.2141, 0.2343, 0.4748], ["O", "4e", 0.2408, 0.7386, 0.4746], ["O", "4e", 0.3012, 0.0034, 0.2525]], "relaxed_in": "r²SCAN+U (U = 2.5 eV on Fe)", "starting_structure": "a calculated one from the Materials Project"}, "ground_state": {"method": "r²SCAN+U", "program": "dft", "energy_above_hull_meV_per_atom": 0, "magnetic_order": "antiferromagnetic"}, "notes_on_the_results": {"notes": ["As the potential relaxes it, without DFT, the vacancy is lowest at O3. It is 0.03 eV higher at O1 and 0.03 eV higher at O2.", "The path also needs 3 other kinds of hop, with lower saddles, which this calculation left to the potential.", "The supercell's net moment is 0.0 μB with the vacancy at rest, and 0.0 at the saddle. Each was started from one pattern of spins, and other states of the spins or orbitals, which weren't searched, could shift the barrier.", "On the potential's vacancy and saddle, r²SCAN+U found forces of 0.64 eV/Å (rms). Relaxing them in r²SCAN+U moved atoms by up to 0.18 Å. That took 2 steps for the vacancy and 3 steps for the saddle.", "Of 22 candidate hops, the potential has a finished band for 12. With no correction for the cell's size, it has the limiting hop's top at 1.06 eV. The lowest hops that this calculation left to the potential are one from O3 to O1, of 2.81 Å, with its top at 0.24 eV; one from O1 to O2, of 2.79 Å in the ab plane, at 0.25 eV; one from O1 to O2, of 2.82 Å, at 0.30 eV. Those with no finished band include one from O1 to O2, of 3.56 Å along [101], whose roughly relaxed middle lies at 2.16 eV.", "The easiest path, which crosses the crystal along b, takes 0.85 eV, by a calculation that rests partly on structures which only the potential relaxed.", "To the potential this lattice is stretched, with a mean tension of 1.1 GPa, which can shift its own values. PET-OMat learned the oxides and fluorides of Fe with a Hubbard U. PET-OMat takes no spins as input, and learned mostly from parallel ones.", "In the supercell the potential has 1.06 eV for the saddle that limits its own easiest path, and on the same structures, with no atom moved, a second potential, MACE-MPA-0, has 1.17 eV."]}, "run_times": {"this_property": ["The learned potential PET-OMat, relaxations and nudged elastic bands for a vacancy's hops, then single points of the smaller cell in MACE-MPA-0 (79 atoms, at least 12 paths, minima and saddles relaxed again with 319 atoms): 7.2 min on 16 vCPUs (Intel Xeon).", "The learned potential PET-OMat, finite-difference Hessian to precondition DFT's steps, 7 runs (79 atoms): 39 to 53 s each on 4 vCPUs (Intel Xeon), summing to 5.1 min.", "r²SCAN+U single point, 30 runs (79 atoms, 1 k-point, spin-polarised, charged cell): 32 to 79 s each on 4 vCPUs, summing to 31 min.", "Together these used 4.3 vCPU-hours."]}}